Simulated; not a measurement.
{"material": "amorphous SiO₂/largely crystalline HfO₂ with an oxide layer of 75% Lu and 25% Sr", "family": "dipole layers between amorphous silica and largely crystalline hafnia", "design": {"dopant": "Lu", "codopant": "Sr", "share": 25}, "added_cations_1e14_per_cm2": {"Lu": 5.44, "Sr": 1.81}, "method": "Learned potentials made this structure. NEP89 quenched the two films, and PET-MAD relaxed them, and then, with every mass set to 25 u, melted the middle of the stack at 5000 K, held it at 3200 K for 4.5 ps, cooled it to 1400 K in 9 ps and then to 100 K, and relaxed it. r²SCAN at 500 eV (PAW, Γ point, dipole correction) then relaxed it for up to 12 steps, towards 0.12 eV/Å. Atoms tagged 0 stayed where the potentials put them, and those tagged 2 moved as one body. The undoped stacks' and crystalline oxides' values were calculated beforehand in the DFT code, with the same PAW files. A threshold shift is the vacuum step of a blank, which is the same stack with a layer of HfO₂, less this stack's.", "check_against_measurements": "This method missed its check: for six elements, differences between mean shifts were 0.32 V off, where 0.25 was allowed and predicting no change gives 0.44. That supports a large change's direction, and not its size. The other quantities are unchecked. No measured shift was compared for Lu. Measured with Sr alone, in other stacks: the most negative of five caps of unknown dose (Kirsch et al., Applied Physics Letters, 2008), whose shifts were 0.25 to 0.6 V in size (Sivasubramani et al., VLSI Symposium 2007).", "limits": "There is no silicon channel, gate metal or fixed charge, and the layer was put at the interface by hand. The potentials have no explicit long-range electrostatics. PET-MAD's energies favour large dipoles more than r²SCAN's do, so it probably exaggerates differences between layers. The slab's free faces can set its gap. The melt's height is fixed by an assumed volume for each oxide, which the added thickness mostly repeats.", "note": "This is one small glass. Its step scatters from glass to glass by 0.6 to 1.2 V, depending on the layer, so only the mean of many is a prediction. A state's shares are as the DFT code divides it among the atoms, and another division would give other shares.", "zero_of_the_shifts": "The blank only adds HfO₂ to HfO₂, which should shift nothing, yet its vacuum step lies 0.26 ± 0.05 V from that of the stack with no layer, for an unknown cause. So the zero of these shifts is unsure by about that much, and those from the blank were mostly more negative than the measured ones.", "threshold_shift_of_all_cells_V": {"mean": -0.418, "standard_error": 0.079, "cells": 126, "mean_from_the_stack_with_no_layer": -0.154}, "r2SCAN": {"vacuum_step_hafnia_less_silica_eV": 0.204, "slab_gap_eV": 3.737, "highest_filled_state_shares": {"O": 0.96, "Si": 0.0, "Hf": 0.04, "Lu": 0.0, "Sr": 0.0}, "lowest_empty_state_shares": {"O": 0.72, "Si": 0.2, "Hf": 0.01, "Lu": 0.06, "Sr": 0.01}, "threshold_shift_V": -2.062, "largest_force_left_eV_per_angstrom": 0.371, "dopants": {"Lu": {"effective_coordination_number": 4.71, "oxygen_bond_angstrom": 2.167, "share_of_its_oxygens_on_Si": 0.57, "share_of_its_oxygens_on_Hf": 0.48}, "Sr": {"effective_coordination_number": 5.63, "oxygen_bond_angstrom": 2.575, "share_of_its_oxygens_on_Si": 0.5, "share_of_its_oxygens_on_Hf": 0.67}}, "Si_O_Si_bridges": 40, "oxygens_on_one_Si": 16, "O_O_bonds": 0}, "structure_from_the_learned_potentials": {"cell_angstrom": [10.5, 10.5, 29.0], "elements": "O O Si O Si O O O O O Si Si O O O O O O O Si O O Si O O O O O Si O O O O Si O Si O Si O O Si O O O Si O O O Si O Si Si Si Si Si O O O O O O O O O Si Si Si Si O Si O Si Hf O O O Hf Hf O O O O O O Hf Hf O O O O O O O O O O O O O O O Hf Hf O O Hf Hf O O Hf Hf O O O Hf O O Hf Hf Hf O Hf O O O O O Hf O O Hf Hf O Hf O O O O Hf Hf O O Hf Hf O Lu Sr Lu O O Lu O O O O Lu Lu O Sr O Lu O O", "tags": "0001001101111000001110110011010100000101011001001011111111001111100000001122122121212221211112212222221121111222212211221121211222112111121211121111111111111111111", "positions_angstrom": [[3.497, 2.172, 6.19], [4.709, 10.22, 8.517], [0.591, 2.062, 8.552], [7.4, 2.552, 9.283], [2.102, 1.363, 6.2], [1.678, 7.81, 5.093], [0.688, 2.234, 10.156], [5.63, 9.976, 13.387], [9.574, 1.588, 8.209], [8.911, 0.719, 10.451], [6.05, 3.388, 9.062], [7.86, 6.587, 11.725], [3.212, 0.201, 10.91], [1.025, 2.388, 5.535], [9.637, 4.157, 6.283], [4.038, 8.484, 5.745], [7.383, 0.137, 8.159], [5.687, 0.768, 6.35], [4.742, 8.57, 10.475], [2.2, 10.415, 12.207], [0.083, 5.868, 9.959], [10.448, 8.305, 8.826], [4.624, 10.209, 10.21], [7.836, 7.667, 12.91], [1.365, 6.654, 7.473], [8.922, 6.267, 7.904], [8.41, 7.265, 10.33], [2.334, 7.835, 9.756], [2.509, 8.99, 5.851], [7.698, 1.101, 13.045], [2.26, 10.498, 5.325], [0.583, 0.273, 11.86], [4.19, 7.248, 8.121], [8.236, 1.189, 9.028], [9.948, 6.637, 5.558], [6.011, 10.142, 7.492], [7.526, 5.428, 5.864], [3.901, 7.452, 9.686], [5.747, 3.474, 6.265], [1.275, 5.228, 15.696], [4.978, 2.168, 6.805], [6.261, 6.202, 11.574], [9.768, 2.659, 12.151], [4.911, 2.234, 8.448], [9.001, 5.64, 6.412], [4.414, 4.585, 12.709], [5.216, 6.1, 6.225], [1.629, 1.094, 7.749], [5.034, 3.435, 13.782], [0.963, 3.523, 7.912], [5.082, 5.151, 11.363], [9.589, 6.912, 9.244], [1.658, 1.134, 14.906], [10.174, 1.436, 11.207], [0.332, 5.909, 14.56], [5.412, 3.904, 10.43], [3.898, 6.121, 10.684], [6.441, 3.996, 14.401], [6.573, 4.87, 8.318], [2.074, 9.091, 7.403], [2.514, 0.829, 13.508], [5.872, 0.44, 10.948], [5.345, 2.152, 12.838], [2.133, 8.86, 12.501], [6.164, 0.759, 12.604], [6.244, 4.941, 6.711], [4.938, 7.596, 6.753], [1.471, 7.997, 8.398], [6.199, 8.6, 7.025], [1.042, 6.544, 5.874], [1.518, 5.007, 5.59], [0.704, 3.779, 6.31], [9.984, 9.181, 19.741], [8.589, 2.776, 15.836], [6.343, 6.513, 22.092], [9.843, 3.99, 21.902], [6.361, 6.159, 19.68], [8.092, 5.397, 22.384], [8.088, 9.276, 23.838], [0.079, 2.086, 17.397], [6.342, 3.988, 21.9], [8.1, 5.232, 20.275], [2.842, 6.512, 22.094], [8.224, 10.389, 20.209], [4.592, 5.398, 22.384], [1.091, 0.15, 22.37], [8.095, 6.838, 23.904], [10.106, 4.823, 17.932], [9.841, 1.269, 22.084], [0.965, 2.778, 19.774], [7.483, 7.872, 19.539], [3.216, 2.467, 18.599], [4.589, 5.175, 20.234], [4.59, 9.277, 23.842], [4.592, 6.837, 23.907], [0.973, 5.255, 20.25], [6.339, 9.24, 21.889], [4.59, 4.024, 23.853], [9.842, 6.515, 22.082], [4.59, 1.582, 23.899], [9.842, 9.243, 21.887], [6.343, 7.987, 23.475], [10.496, 3.605, 16.146], [4.575, 10.403, 20.282], [2.842, 9.238, 21.888], [7.586, 8.036, 17.258], [9.675, 3.86, 19.69], [8.238, 2.874, 18.68], [6.978, 9.867, 17.874], [1.091, 5.398, 22.383], [9.842, 7.985, 23.469], [1.093, 4.024, 23.855], [1.091, 1.581, 23.901], [4.921, 4.244, 17.158], [2.842, 7.986, 23.475], [2.841, 1.264, 22.083], [4.873, 7.928, 19.413], [1.5, 1.184, 18.512], [9.842, 2.731, 23.482], [6.341, 2.73, 23.481], [1.032, 5.729, 13.043], [0.219, 8.831, 16.433], [8.09, 4.023, 23.857], [9.679, 7.732, 18.042], [2.84, 3.988, 21.899], [0.735, 2.447, 14.663], [2.57, 5.363, 18.257], [4.59, 0.148, 22.368], [1.087, 6.836, 23.904], [6.341, 1.265, 22.086], [4.294, 2.433, 16.806], [2.752, 4.099, 19.744], [8.091, 1.581, 23.903], [3.109, 8.964, 19.768], [1.002, 0.016, 20.24], [6.951, 5.976, 17.81], [1.71, 7.669, 17.065], [1.09, 9.276, 23.841], [0.884, 6.416, 18.436], [8.091, 0.151, 22.369], [2.741, 10.08, 18.274], [1.208, 7.95, 19.791], [6.349, 9.543, 19.761], [2.842, 2.73, 23.478], [6.19, 1.902, 16.933], [8.287, 3.161, 13.738], [9.294, 9.524, 13.538], [5.924, 8.031, 13.969], [3.969, 3.112, 14.903], [4.085, 7.062, 14.014], [2.719, 6.948, 12.589], [8.719, 9.075, 15.922], [8.593, 5.172, 12.032], [9.562, 4.856, 14.603], [0.695, 10.311, 15.12], [0.018, 4.6, 11.549], [8.38, 1.139, 17.459], [10.265, 10.232, 18.013], [3.841, 6.354, 16.421], [0.057, 7.475, 14.783], [6.996, 3.947, 16.957], [6.131, 7.735, 15.971], [2.521, 1.335, 16.273]]}, "structure_after_r2SCAN": {"cell_angstrom": [10.5, 10.5, 29.0], "elements": "O O Si O Si O O O O O Si Si O O O O O O O Si O O Si O O O O O Si O O O O Si O Si O Si O O Si O O O Si O O O Si O Si Si Si Si Si O O O O O O O O O Si Si Si Si O Si O Si Hf O O O Hf Hf O O O O O O Hf Hf O O O O O O O O O O O O O O O Hf Hf O O Hf Hf O O Hf Hf O O O Hf O O Hf Hf Hf O Hf O O O O O Hf O O Hf Hf O Hf O O O O Hf Hf O O Hf Hf O Lu Sr Lu O O Lu O O O O Lu Lu O Sr O Lu O O", "tags": "0001001101111000001110110011010100000101011001001011111111001111100000001122122121212221211112212222221121111222212211221121211222112111121211121111111111111111111", "positions_angstrom": [[3.497, 2.172, 6.19], [4.709, 10.22, 8.517], [0.591, 2.062, 8.552], [7.399, 2.551, 9.31], [2.102, 1.363, 6.2], [1.678, 7.81, 5.093], [0.651, 2.231, 10.156], [5.58, 9.882, 13.372], [9.574, 1.588, 8.209], [8.926, 0.62, 10.385], [6.041, 3.388, 9.067], [7.843, 6.463, 11.619], [3.236, 0.122, 10.809], [1.025, 2.388, 5.535], [9.637, 4.157, 6.283], [4.038, 8.484, 5.745], [7.383, 0.137, 8.159], [5.687, 0.768, 6.35], [4.793, 8.499, 10.446], [2.231, 10.288, 12.077], [0.12, 5.918, 9.914], [10.448, 8.305, 8.826], [4.67, 10.131, 10.194], [7.886, 7.493, 12.84], [1.365, 6.654, 7.473], [8.922, 6.267, 7.904], [8.368, 7.254, 10.269], [2.343, 7.825, 9.729], [2.509, 8.99, 5.851], [7.932, 0.594, 12.956], [2.26, 10.498, 5.325], [0.637, 0.234, 11.781], [4.19, 7.248, 8.121], [8.236, 1.189, 9.028], [9.948, 6.637, 5.558], [6.011, 10.142, 7.492], [7.526, 5.428, 5.864], [3.888, 7.385, 9.718], [5.747, 3.474, 6.265], [1.385, 4.704, 15.466], [4.978, 2.168, 6.805], [6.22, 6.155, 11.54], [9.667, 2.533, 12.094], [4.911, 2.234, 8.448], [9.001, 5.64, 6.412], [4.562, 4.385, 12.752], [5.216, 6.1, 6.225], [1.629, 1.094, 7.749], [5.243, 3.305, 13.821], [0.963, 3.523, 7.912], [5.031, 5.101, 11.404], [9.588, 6.928, 9.232], [1.786, 0.75, 14.784], [10.149, 1.333, 11.187], [0.488, 5.375, 14.302], [5.337, 3.897, 10.392], [3.832, 6.068, 10.749], [6.544, 3.95, 14.551], [6.573, 4.87, 8.318], [2.074, 9.091, 7.403], [2.694, 0.564, 13.405], [5.92, 0.352, 10.948], [5.972, 2.127, 12.903], [1.992, 8.742, 12.284], [6.356, 0.523, 12.584], [6.244, 4.941, 6.711], [4.938, 7.596, 6.753], [1.471, 7.997, 8.398], [6.199, 8.6, 7.025], [1.042, 6.544, 5.874], [1.518, 5.007, 5.59], [0.704, 3.779, 6.31], [10.128, 8.688, 19.498], [8.668, 2.338, 15.657], [6.464, 6.043, 21.831], [9.964, 3.52, 21.641], [6.475, 5.714, 19.452], [8.214, 4.928, 22.123], [8.21, 8.807, 23.577], [0.175, 1.631, 17.195], [6.464, 3.519, 21.639], [8.223, 4.779, 20.009], [2.964, 6.043, 21.833], [8.355, 9.933, 19.942], [4.713, 4.929, 22.123], [1.212, -0.32, 22.109], [8.217, 6.368, 23.643], [10.182, 4.368, 17.705], [9.963, 0.8, 21.823], [1.102, 2.315, 19.536], [7.61, 7.411, 19.301], [3.387, 1.912, 18.481], [4.694, 4.747, 19.989], [4.711, 8.808, 23.581], [4.714, 6.368, 23.646], [1.106, 4.784, 19.995], [6.461, 8.771, 21.628], [4.712, 3.554, 23.592], [9.964, 6.046, 21.821], [4.712, 1.112, 23.638], [9.964, 8.774, 21.626], [6.464, 7.518, 23.214], [10.558, 3.161, 15.963], [4.705, 9.92, 20.0], [2.964, 8.769, 21.627], [7.759, 7.54, 17.006], [9.816, 3.395, 19.486], [8.344, 2.427, 18.51], [7.203, 9.385, 17.603], [1.213, 4.928, 22.122], [9.964, 7.516, 23.208], [1.214, 3.554, 23.594], [1.213, 1.112, 23.64], [5.092, 3.74, 17.211], [2.964, 7.517, 23.214], [2.963, 0.795, 21.822], [4.997, 7.455, 19.108], [1.622, 0.719, 18.289], [9.964, 2.262, 23.221], [6.463, 2.261, 23.22], [1.141, 5.093, 12.789], [0.431, 8.351, 16.242], [8.212, 3.554, 23.596], [9.85, 7.244, 17.831], [2.962, 3.519, 21.638], [0.796, 1.986, 14.492], [2.66, 4.789, 17.965], [4.712, -0.321, 22.107], [1.209, 6.367, 23.643], [6.463, 0.796, 21.825], [4.468, 1.97, 16.712], [2.912, 3.607, 19.503], [8.213, 1.112, 23.642], [3.243, 8.493, 19.506], [1.12, -0.458, 19.984], [7.062, 5.577, 17.554], [1.878, 7.125, 16.824], [1.212, 8.807, 23.58], [1.022, 5.91, 18.211], [8.213, -0.318, 22.108], [2.804, 9.569, 17.994], [1.355, 7.474, 19.542], [6.498, 9.083, 19.494], [2.963, 2.261, 23.217], [6.345, 1.429, 16.733], [8.19, 2.808, 13.656], [9.592, 9.118, 13.319], [5.93, 7.853, 13.82], [4.159, 2.776, 14.833], [4.076, 6.906, 13.921], [2.464, 6.842, 12.769], [9.001, 8.355, 15.598], [8.562, 5.034, 11.776], [9.609, 4.498, 14.431], [0.921, 9.861, 14.964], [-0.038, 4.377, 11.256], [8.507, 0.71, 17.32], [10.404, 9.742, 17.747], [4.09, 5.9, 16.309], [0.584, 7.011, 14.329], [7.147, 3.534, 16.831], [6.222, 7.419, 15.773], [2.645, 0.98, 16.135]]}, "run_times": ["melt and quench of 2 cells with the learned potential PET-MAD, 64 runs (163 atoms): 2,035 to 5,457 s each on 4 vCPUs (AMD EPYC, Intel Xeon).", "r²SCAN relaxation, 127 runs (163 atoms): 138 to 1,285 s each on 16 vCPUs (AMD EPYC, Intel Xeon).", "HSE06 single point, 4 runs (163 atoms): 678 to 1,212 s each on 16 vCPUs (Intel Xeon)."]}